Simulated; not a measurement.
{"formula": "La2Pt4Ga3As", "space_group": "P-4m2", "property": "relaxed structure and formation energy", "method": {"name": "r²SCAN", "program": "our DFT code", "known_error": "On alloys and other crystals with few anions or none in our tests, it missed measured formation enthalpies by 0.05 eV per atom and volumes by 1.5% on average. Its competing phases and elements may have used any of our builds. Put on one zero, their energies agreed within 0.13 meV per atom in nine of ten, but about one magnetic run in fifty ended in another state."}, "notes": ["A learned potential took the relaxation's first steps, and DFT finished it. No distortion of lower symmetry was looked for, except any that an order of spins or orbitals brings, so the crystal may be unstable against one.", "The values with spin–orbit coupling rest on a further run, with no atom moved. All the others leave it out. In our tests on six compounds, our DFT code and VASP differed by 0.01 eV per atom on average in the coupling's effect on the formation energy.", "The hull is built from a list of measured and predicted phases of these elements, in the same method. Most of those were relaxed by a learned potential and then loosely by DFT, which in a few left the potential's cell as it was.", "In our tests the cohesive energies of 22 transition metals missed by 0.4 eV per atom on average, and a compound carries its elements' errors in proportion.", "The states at the Fermi level are averaged over about 0.1 eV.", "A label such as Pt1 counts that element's sites, in the structure's order.", "Our list of phases has no other structure of this formula, so none was compared."], "values": {"formation_energy_eV_per_atom": -1.065, "energy_above_hull_meV_per_atom": 55, "cohesive_energy_eV_per_atom": 5.26, "band_gap_eV": 0.0, "states_at_fermi_level_per_eV_per_atom": 0.52, "unenhanced_sommerfeld_coefficient_mJ_per_K2_per_mol_of_atoms": 1.22, "density_g_per_cm3": 11.36, "volume_Å3_per_atom": 19.61, "magnetic_order": "none", "formation_energy_with_spin_orbit_eV_per_atom": -1.045, "band_gap_with_spin_orbit_eV": 0.0, "states_at_fermi_level_with_spin_orbit_per_eV_per_atom": 0.52, "dimensions_of_bonding": 3, "is_polar": false, "nearest_neighbours_Å": {"Pt–Ga": 2.5, "Pt–As": 2.54, "La–Ga": 3.31}, "neighbours": {"La": "6 Ga (2 at 3.31 and 4 at 3.39 Å), 2 As at 3.31 Å and 8 Pt (4 at 3.36 and 4 at 3.37 Å)", "Pt1 and Pt2": "4 Ga at 2.54 Å, 4 Pt at 3.14 Å and 4 La at 3.36 Å", "Pt3": "3 Ga (1 at 2.50 and 2 at 2.54 Å), 2 As at 2.54 Å and 4 La at 3.37 Å", "Ga1": "4 Pt at 2.54 Å and 4 La at 3.31 Å", "Ga2": "5 Pt (1 at 2.50 and 4 at 2.54 Å) and 4 La at 3.39 Å", "As": "4 Pt at 2.54 Å and 4 La at 3.31 Å"}, "shortest_distances_of_other_pairs_Å": {"Ga–Ga": 3.99}, "lowest_mixture_of_other_formulas": [{"formula": "LaPt2Ga2", "space_group": "P4/nmm", "share_of_atoms": 0.5, "formation_energy_eV_per_atom": -1.074, "structure_is_by_analogy": true}, {"formula": "LaPtAs", "space_group": "P6_3/mmc", "share_of_atoms": 0.3, "formation_energy_eV_per_atom": -1.473, "structure_is_by_analogy": true}, {"formula": "PtGa", "space_group": "P6_3/mmc", "share_of_atoms": 0.2, "formation_energy_eV_per_atom": -0.708, "structure_is_from": "Alexandria"}], "energy_above_that_mixture_meV_per_atom": 55}, "structure": {"cell": {"a": 4.438, "c": 9.96}, "sites": [["La", "2g", 0, 0.5, 0.2529], ["Pt", "1a", 0, 0, 0], ["Pt", "1b", 0.5, 0.5, 0], ["Pt", "2g", 0, 0.5, 0.6249], ["Ga", "1c", 0.5, 0.5, 0.5], ["Ga", "2g", 0, 0.5, 0.8759], ["As", "1d", 0, 0, 0.5]], "relaxed_in": "r²SCAN", "before_relaxation": {"source": "a calculated one from the Alexandria database", "space_group": "P-4m2", "cell": {"a": 4.413, "c": 10.238}, "sites": [["La", "2g", 0, 0.5, 0.2537], ["Pt", "1a", 0, 0, 0], ["Pt", "1b", 0.5, 0.5, 0], ["Pt", "2g", 0, 0.5, 0.6281], ["Ga", "1c", 0.5, 0.5, 0.5], ["Ga", "2g", 0, 0.5, 0.8727], ["As", "1d", 0, 0, 0.5]]}}, "notes_on_the_results": {"notes": ["The formation energy is relative to double hcp La, fcc Pt, α-Ga and black As (not its usual form).", "No lower state came from starting with parallel or opposed spins."]}, "run_times": {"relaxation_and_ground_state": ["The learned potential PET-MAD, first guess at the structure, which DFT may not use (10 atoms): 13 s on 4 vCPUs (Intel Xeon).", "Our DFT code, r²SCAN single point, 9 runs (10 atoms): from 12 s (192 k-points, light settings) to 25 s (432 k-points) on 4 vCPUs (AMD EPYC), summing to 2.8 min.", "Our DFT code, r²SCAN single point, 3 runs (20 atoms, spin-polarised, light settings): from 20 s (98 k-points) to 49 s (128 k-points) on 16 vCPUs (AMD EPYC), summing to 95 s.", "Our DFT code, r²SCAN relaxation (10 atoms, 196 k-points, 6 steps): 34 s on 4 vCPUs (AMD EPYC).", "Our DFT code, r²SCAN relaxation (10 atoms, 432 k-points, 5 steps): 21 s on 16 vCPUs (AMD EPYC).", "Our DFT code, r²SCAN single point with band energies (10 atoms, 256 k-points, bands at 115 k-points): 13 s on 16 vCPUs (AMD EPYC).", "Our DFT code, r²SCAN single point with density of states (10 atoms, 147 k-points, 1,176-point k-mesh for the density of states): 11 s on 16 vCPUs (AMD EPYC).", "Our DFT code, r²SCAN+SOC single point with density of states (10 atoms, 147 k-points, 1,176-point k-mesh for the density of states): 50 s on 16 vCPUs (AMD EPYC).", "Together these used 65 vCPU-minutes."]}}